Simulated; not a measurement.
{"formula": "C10H9BrN4S", "space_group": "P-1", "property": "orbital make-up of the electronic states", "method": {"name": "r²SCAN+rVV10, with Löwdin's projections of the states", "program": "our DFT code", "known_error": "In our tests on 61 crystals, our DFT code and VASP agreed within 0.05 eV on a centre and 1 point on a share nine times in ten, but another choice of orbitals often changes a share by 10 to 60% of itself, and typically moves a centre by 0.1 eV, or by 0.3 for an early metal's d and 0.7 for a metal's p."}, "notes": ["Our DFT code projects the states on free atoms' orbitals, made orthogonal by Löwdin's method, and our own script averages over energy, so counts and shares are approximate.", "A shell's centre is the mean energy of the middle 80% of its filled states, over all its element's atoms, and its marks are the means around their 10% and 90% points. Its count includes its share of the bonds, so a formally empty shell has one too.", "Energies are from the valence-band top, and states are counted down to −12 eV. A shell may have gaps between its marks, so its centre is a mean and needn't be a level. Weight in a distant band can pull a mark far out, and the centre too.", "The shares of the highest filled and the lowest empty state are means over any states that are degenerate with them. Those within 0.3 eV can differ, since a flatter band nearby can outweigh that state.", "The rest of the states lies in shells that aren't named, such as most elements' outer s, or in no orbital, as between the atoms.", "These states are calculated without spin–orbit coupling, which would split Br 4p.", "The remaining notes are on the crystal's structure and ground state.", "In a crystal of molecules, the gap in r²SCAN+rVV10 was typically 35 to 45% narrower than by G₀W₀ in our tests."], "caution": "Some of these results are doubtful; see the notes after them.", "structure": {"cell": {"a": 6.876, "b": 7.534, "c": 11.411, "alpha": 81.64, "beta": 86.53, "gamma": 68.89}, "sites": [["C", "2i", 0.0131, 0.1146, 0.1548], ["C", "2i", 0.0583, 0.7909, 0.4185], ["C", "2i", 0.0813, 0.6799, 0.0356], ["C", "2i", 0.1068, 0.2857, 0.5956], ["C", "2i", 0.1294, 0.8025, 0.9441], ["C", "2i", 0.2136, 0.5936, 0.1311], ["C", "2i", 0.2608, 0.9687, 0.3766], ["C", "2i", 0.3124, 0.8417, 0.9511], ["C", "2i", 0.3936, 0.6351, 0.1361], ["C", "2i", 0.4433, 0.76, 0.0472], ["H", "2i", 0.0614, 0.3494, 0.9681], ["H", "2i", 0.0559, 0.3963, 0.6545], ["H", "2i", 0.1528, 0.1508, 0.1533], ["H", "2i", 0.1464, 0.3478, 0.5095], ["H", "2i", 0.1787, 0.4944, 0.2001], ["H", "2i", 0.2448, 0.1718, 0.6349], ["H", "2i", 0.3518, 0.9349, 0.8797], ["H", "2i", 0.4156, 0.8509, 0.5391], ["H", "2i", 0.4164, 0.2081, 0.9467], ["N", "2i", 0.0309, 0.9966, 0.76], ["N", "2i", 0.0988, 0.9266, 0.3348], ["N", "2i", 0.1843, 0.745, 0.5077], ["N", "2i", 0.3067, 0.8536, 0.4802], ["S", "2i", 0.3733, 0.1264, 0.3186], ["Br", "2i", 0.4261, 0.4803, 0.7331]], "relaxed_in": "r²SCAN+rVV10", "starting_structure": "a measured one from the Crystallography Open Database"}, "values": {"filled_shells": {"C 2p": {"electrons_per_atom": 2.7, "centre_eV": -5.26, "lower_mark_eV": -9.6, "upper_mark_eV": -1.6}, "H 1s": {"electrons_per_atom": 0.7, "centre_eV": -6.11, "lower_mark_eV": -10.0, "upper_mark_eV": -3.3}, "N 2p": {"electrons_per_atom": 3.1, "centre_eV": -5.24, "lower_mark_eV": -9.8, "upper_mark_eV": -1.3}, "S 3p": {"electrons_per_atom": 4.4, "centre_eV": -1.51, "lower_mark_eV": -5.2, "upper_mark_eV": -0.1}, "Br 4p": {"electrons_per_atom": 5.0, "centre_eV": -2.63, "lower_mark_eV": -5.8, "upper_mark_eV": -1.3}}, "shares_within_0.3_eV_of_the_valence_band_top_percent": {"S 3p": 58, "N 2p": 23, "C 2p": 13, "Br 4p": 2, "H 1s": 1, "the rest": 2}, "shares_within_0.3_eV_of_the_conduction_band_bottom_percent": {"C 2p": 68, "N 2p": 21, "S 3p": 4, "Br 4p": 2, "H 1s": 1, "the rest": 4}, "shares_of_the_highest_filled_state_percent": {"S 3p": 51, "N 2p": 32, "C 2p": 13, "H 1s": 1, "Br 4p": 1, "the rest": 1}, "shares_of_the_lowest_empty_state_percent": {"C 2p": 69, "N 2p": 19, "S 3p": 5, "Br 4p": 2, "H 1s": 1, "the rest": 4}}, "ground_state": {"method": "r²SCAN+rVV10", "program": "our DFT code", "energy_above_hull_meV_per_atom": 307, "magnetic_order": "none"}, "notes_on_the_results": {"notes": ["What a shell has below the lowest energy that is counted, as in the 2s bands of N, O and F, is left out, so its count can be short. That limit may run through a band here, so the marks and centres of H 1s may depend on it."]}, "run_times": {"this_property": ["Our DFT code, r²SCAN+rVV10 single point with density of states (50 atoms, 48 k-points, 360-point k-mesh for the density of states): 93 s on 16 vCPUs (AMD EPYC)."]}}